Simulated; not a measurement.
{"formula": "Mg7Zr", "space_group": "P-6m2", "property": "orbital make-up of the electronic states", "method": {"name": "r²SCAN, with Löwdin's projections of the states", "program": "our DFT code", "known_error": "In our tests on 61 crystals, our DFT code and VASP agreed within 0.05 eV on a centre and 1 point on a share nine times in ten, but another choice of orbitals often changes a share by 10 to 60% of itself, and typically moves a centre by 0.1 eV, or by 0.3 for an early metal's d and 0.7 for a metal's p."}, "notes": ["Our DFT code projects the states on free atoms' orbitals, made orthogonal by Löwdin's method, and our own script averages over energy, so counts and shares are approximate.", "A shell's centre is the mean energy of the middle 80% of its filled states, over all its element's atoms, and its marks are the means around their 10% and 90% points. Its count includes its share of the bonds, so a formally empty shell has one too.", "Energies are from the Fermi level, and states are counted down to −17 eV. A shell may have gaps between its marks, so its centre is a mean and needn't be a level. Weight in a distant band can pull a mark far out, and the centre too.", "Densities of states are of both spins, and are converged to about 5%, except beside narrow peaks and in dips. Those at the Fermi level are averaged over about 0.1 eV, so beside a steep edge they take in its tail.", "The remaining notes are on the crystal's structure and ground state.", "r²SCAN can give a metal moments that are too large, or that the real one lacks, and can choose the wrong order."], "caution": "Some of these results are doubtful; see the notes after them.", "structure": {"cell": {"a": 6.415, "c": 5.059}, "sites": [["Mg", "1a", 0, 0, 0], ["Mg", "3j", 0.4971, 0.5029, 0], ["Mg", "3k", 0.8308, 0.1692, 0.5], ["Zr", "1d", "1/3", "2/3", 0.5]], "relaxed_in": "r²SCAN", "starting_structure": "a calculated one from the Alexandria database"}, "values": {"filled_shells": {"Zr 4d": {"electrons_per_atom": 3.9, "centre_eV": -1.14, "lower_mark_eV": -3.0, "upper_mark_eV": -0.3}}, "states_at_the_fermi_level_per_eV_per_atom": 0.57, "mean_states_per_eV_per_atom_in_ranges_from_the_fermi_level": {"−1.5 to 0 eV": 0.57, "−0.3 to 0 eV": 0.45, "0 to 0.3 eV": 0.57, "0 to 1.5 eV": 0.59}, "shares_at_the_fermi_level_percent": {"Zr 4d": 44, "the rest": 56}, "states_at_the_fermi_level_per_eV_per_atom_of_its_element": {"Zr 4d": 2.0}}, "ground_state": {"method": "r²SCAN", "program": "our DFT code", "energy_above_hull_meV_per_atom": 66, "magnetic_order": "ferromagnetic", "kind_of_order_is_decided_in_this_method": false}, "notes_on_the_results": {"notes": ["Within 1.5 eV of the Fermi level the density of states, per eV and atom and averaged over about 0.1 eV, is highest (0.72) at +1.15 eV. Within 1.5 eV of the Fermi level it is lowest (0.43) at −0.15 eV.", "The rest of the states lies in shells that aren't named, such as most elements' outer s, or in no orbital, as between the atoms. At the Fermi level it is so large that the named shells are a poor description. Most metals' empty p shells aren't projected on, so their neighbours' counts and shares take in part of that weight.", "The remaining notes are on the crystal's structure and ground state.", "Another structure of this formula, one from Alexandria in space group I4/mmm, lies 48 meV per atom below the crystal.", "The magnetic order is undecided, since the lowest states are too close to rank with confidence."]}, "run_times": {"this_property": ["Our DFT code, r²SCAN single point with density of states, 2 runs (8 atoms, 1,872-point k-mesh for the density of states, spin-polarised): 63 s (7×7×7 k-mesh) and 82 s (1,100 k-points) on 16 vCPUs (Intel Xeon)."]}}